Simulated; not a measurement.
{"step": "TiBr4* → TiBr3* + Br*", "covered_by": "C2H5*, 9 in the cell, or 6.6 a nm²", "face": "γ-TiAl(110)", "about": "Part of a network of reactions for the thermal atomic layer deposition of TiAl on itself. The slab was cut from the crystal at rev-vdW-DF2's lattice (a = 2.808, c = 4.064 Å), and is 8.4 Å thick, with its lowest 57% of atoms held and Al outermost. Its indices are those of the usual four-atom cell, whose a is √2 times that one. In rev-vdW-DF2 it had the lowest surface energy, by only 1 to 3%, of 8 endings of 5 low-index faces that aren't polar, each in its smallest cell, at chemical potentials midway between those of the film's equilibria with its two neighbouring solids. In rev-vdW-DF2's tests of this slab with Cl, CO and an adatom, a finer k-mesh than the energies' moved an energy of adsorption by up to 0.02 eV (1.3%), a wider cell (where the site was the same) by 0.02 eV (1.4%), and more held layers by 0.09 eV (6.0%), where the percentages are of those energies' mean size. The film is taken to be this form of the crystal, though it may grow in another, or be amorphous. The clean slab has no moment in rev-vdW-DF2, but r²SCAN+rVV10 has a magnetic state that is 5 meV an atom lower, which isn't used.", "method": "Plane-wave PAW DFT in our DFT code. rev-vdW-DF2 made the structures and vibrations, from starts that learned potentials proposed, and r²SCAN+rVV10, optB88-vdW and RPBE are single points on those structures. optB88-vdW is close kin to rev-vdW-DF2, so their agreement shows little. RPBE has no dispersion, so it binds large fragments too weakly, to the slab and to each other. A star marks what is adsorbed. Energies are electronic, with no zero-point energy unless they say so. PET-MAD ran with D3 dispersion. The slab is Al48Ti36, with its lowest 48 atoms held, in a cell of 1.37 nm² by 30 Å, with a dipole correction. Its k-mesh is 2×2 shifted for structures and 3×3 for energies, which are extrapolated from a Gaussian smearing of 0.2 eV. Each energy had a search for lower electronic states. rev-vdW-DF2's also tested for a magnet, and the other methods have spin only where it found one. In a bond or a structure the slab's atoms are marked (s) and the layer's (l), and z is from the slab's highest atom under the layer alone. Atoms count as bonded within 1.22 times the sum of their covalent radii plus 0.1 Å, and hollows of different stacking aren't told apart. Wavenumbers are with the slab held still, so by the reduced mass the stretch of a bond to one of its atoms is too low, by up to about half where that atom is much the lighter. The layer is held still too, so the stretch of a heavy atom's bond to one of its light atoms can be several times too low. The layer's copies are spectators, and whatever the equation names is added to them. Every structure has that same count, which stay whole on the slab but are arranged anew, and its energy is taken against the layer alone, as its own search arranged it, which needn't be the lowest way. What is added can squeeze the spectators into the rest of a small cell, which can cost more than on a wide face at this coverage. Only a metal atom that is added, bare or in a complex, may bond to spectators, and not if one of its ligands is their like. Any other bond to one counts as another species, and so as another step. Whether such a layer would form, or last at a process's temperature, isn't tested here. Each reactant and product is at its lowest found, in a cell of its own with the whole layer. But TiBr4* was sought by landing the free molecule, so a lower form may lie behind a barrier. A path may pass through such a form, and the values still count from the given one.", "the_layer_alone_in_rev-vdW-DF2": {"copies_by_their_bonds": {"C to 1 Al": 7, "C to 1 Al and 2 Ti; H to 1 Ti (×2)": 2}, "it_rebuilds_the_face": "It moves atoms of the slab by up to about 1.4 Å."}, "search": "The learned potential PET-MAD began 18 scans and 40 guesses with the bonds half made, tried tops in 64 further arrangements of the spectators, and refined the lowest. DFT tried 3 of its lowest paths, and a lower one may exist. Moves between sites, of the spectators too, are taken to be faster than the step.", "known_errors": ["Against 15 barriers of small molecules on Ru, Rh, Ir and NiAl, derived from measurements (three are those of functionals that match molecular beams, one of them RPBE), the mean absolute error was 0.41 eV (46% of the mean size) in rev-vdW-DF2, 0.50 (55%) in r²SCAN+rVV10, 0.35 (39%) in optB88-vdW and 0.16 (18%) in RPBE. On average rev-vdW-DF2 put the 7 from the gas 0.56 eV (77%) too low, the 5 splittings on the surface 0.29 eV (31%) too low and the 3 recombinations 0.28 eV (22%) too high. In rev-vdW-DF2, 29 differences between them of over 0.2 eV (0.87 on average) were 58% off, and 86% had the right sign. So rev-vdW-DF2 missed our pass mark (0.2 eV and 25%, with differences under 50% off and 85% right in sign). RPBE met it. Trends between faces are barely tested. No measured case had a halogen, a precursor or a large ligand, or was on Mo or a silicide.", "In all 26 whole reactions that were checked against tabulated enthalpies (of metal halides, carbonyls and RuO₄), all four methods put the way from the gaseous precursor to the film too far uphill, by a mean 1.6 to 1.9 eV a molecule (47% to 57% of the mean size). Their spread doesn't show this error, and how it's shared among the steps is unknown.", "That check is of clean faces. Among spectators only two values were checked, water's binding among O on Ru and CO's barrier to burning among O on Rh (with 0.44 of a layer, against the measured 0.5), and the mean absolute error was 0.18 eV (20% of the mean size) in rev-vdW-DF2, 0.33 (37%) in r²SCAN+rVV10, 0.18 (21%) in optB88-vdW and 0.27 (30%) in RPBE. These are too few for a pass.", "A lower arrangement may exist. A fragment that is no step's reactant has seldom had such a start.", "Of 161 random states and tops on covered faces, a search twice as long from another seed found one lower by over 0.1 eV for 29 (18%), by 1.12 eV at most, and only a higher one for 25. It found one for 1 of the 2 that had none.", "In 14 random cases with no spin in the narrower cells, VASP's r²SCAN+rVV10 gave the saddles' heights over their two ends within 0.008 eV of this program's on average (1.0% of their mean size), and 0.04 eV at worst."], "outcome": "The top is a saddle that was converged on DFT's forces, with a negative curvature along its mode. DFT relaxations from its two sides gave the structures before and after it. Those could stop at 0.05 eV/Å, so either may be a shelf and no true minimum.", "top_above_the_reactants_eV": {"covered": {"rev-vdW-DF2": 2.07, "r²SCAN+rVV10": 2.08, "optB88-vdW": 2.1, "RPBE": 2.98, "range": "0.91 eV, 39% of their mean size (0.03 eV without RPBE)"}, "clean": {"rev-vdW-DF2": 0.38, "r²SCAN+rVV10": 0.44, "optB88-vdW": 0.37, "RPBE": 0.29}}, "top_above_the_free_molecule_eV": {"covered": {"rev-vdW-DF2": 1.47, "r²SCAN+rVV10": 1.45, "optB88-vdW": 1.31, "RPBE": 3.21, "range": "1.90 eV, 102% of their mean size (0.16 eV without RPBE)", "signs": "agree"}, "clean": {"rev-vdW-DF2": -2.01, "r²SCAN+rVV10": -2.12, "optB88-vdW": -2.05, "RPBE": -0.89}}, "rise_of_the_top_from_the_clean_face_eV": {"rev-vdW-DF2": 3.49, "r²SCAN+rVV10": 3.57, "optB88-vdW": 3.36, "RPBE": 4.1, "range": "0.74 eV, 20% of their mean size (0.21 eV without RPBE)", "signs": "agree"}, "rates": {"about": "By transition-state theory, at kT/h over the highest in free energy of the top and the two sides, with no tunnelling, diffusion or count of equivalent paths. Where two fragments meet, a constant is per site, and is to be multiplied by both coverages. The adsorbate's atoms vibrate harmonically on a rigid slab, with imaginary modes and those under 50 cm⁻¹ raised to that, which understates the entropy of what is loosely bound. They leave out the layer's own vibrations and the entropy of its arrangements. The products apart have no energy here, so no rise to them is counted.", "°C": [200, 300, 400], "forward": {"rev-vdW-DF2_zero_point_change_to_the_top_eV": -0.02, "rev-vdW-DF2_prefactor_over_the_top_at_300_°C_per_s": "2.0e+12", "log10_rate_constant_per_s": {"rev-vdW-DF2": [-9.5, -5.7, -3.0], "r²SCAN+rVV10": [-9.7, -5.8, -3.1], "optB88-vdW": [-9.9, -6.0, -3.3], "RPBE": [-19.3, -13.8, -9.9], "range": [9.8, 8.1, 6.9], "range_without_RPBE": [0.4, 0.3, 0.3]}}, "from_the_gas": {"about": "Of an ideal gas that is trapped at every collision, and then either leaves or takes this step, on 15 sites a nm². It assumes a free way to where the path begins, which may be a ready hole in the layer, so the real chance may be orders of magnitude lower.", "collisions_per_site_and_s_at_10_Pa": [4200.0, 3800.0, 3500.0], "log10_chance_per_collision_if_the_way_in_is_free": {"rev-vdW-DF2": [-20.5, -17.5, -15.4], "r²SCAN+rVV10": [-20.2, -17.3, -15.2], "optB88-vdW": [-18.7, -16.1, -14.2], "RPBE": [-39.0, -32.8, -28.4], "range": [20.3, 16.7, 14.2], "range_without_RPBE": [1.8, 1.4, 1.2]}}}, "in_rev-vdW-DF2": {"apart": {"TiBr4*": "it lies clear of the slab"}, "along_the_path": {"before": {"eV_against_the_top_on_the_structures_mesh": -1.67, "parting_Ti1–Br4_Å": 2.34, "bonded": "it lies clear of the slab"}, "top": {"eV_against_the_top_on_the_structures_mesh": 0.0, "parting_Ti1–Br4_Å": 3.09, "bonded": "Br to 2 Al"}, "after": {"eV_against_the_top_on_the_structures_mesh": -0.75, "parting_Ti1–Br4_Å": 5.39, "bonded": "Br to 2 Al and 2 Ti; Ti to a spectator's C; Ti to a spectator's H"}}, "at_the_top": {"bonds_to_the_slab_Å": {"Br4–Al(s)": [2.74, 2.77]}, "own_bonds_Å": {"Ti1–Br2": 2.37, "Ti1–Br3": 2.38, "Ti1–Br4": 3.09, "Ti1–Br5": 2.37}, "bader_charge_e": -0.57, "bader_charges_e": {"Ti1": 1.63, "Br2": -0.49, "Br3": -0.5, "Br4": -0.72, "Br5": -0.49}, "work_function_eV": {"the_layer_alone": 4.17, "with_it": 4.81}, "moment_of_the_cell_μB": 1.02, "wavenumbers_cm-1": "88i 26 31 46 51 60 62 79 84 89 103 113 264 319 330", "to_the_nearest_spectators_Å": ["Br4–H(l) 2.66", "Ti1–C(l) 2.67", "Ti1–H(l) 3.01"], "structure_Å": "Ti1 0.00 0.00 4.04; Br2 2.36 -0.01 4.22; Br3 -0.82 1.90 5.23; Br4 0.38 0.04 0.98; Br5 -0.62 -1.89 5.33; Al(s) -2.00 0.06 -0.44; Al(s) 2.43 0.11 -0.83; H(l) 2.03 -1.81 1.93; C(l) -2.33 -0.18 2.74; H(l) 1.43 2.59 3.49"}}, "notes": ["TiBr4* is bound differently on the clean face (Ti to 4 Al and 1 Ti; Br to 1 Al (×4)), so the two faces' values are of unlike states.", "The two faces' tops are bound in unlike ways, so their difference includes a change of path.", "In RPBE the reactant lies above the free molecule at this structure, so barriers and rates from that state mean little there."], "doubts": ["Some of these results are doubtful; see the notes after them."], "notes_on_the_results": {"doubts": ["TiBr4*, with the layer, moves an atom of the slab by about 1.39 Å, so it doesn't simply lie on the face as that was cut.", "TiBr4* has a moment, but r²SCAN+rVV10 would make the whole slab a magnet. So that method ran without spin, and its energy includes rev-vdW-DF2's change with spin, of -0.01 eV.", "TiBr4* has a moment in RPBE that differs from rev-vdW-DF2's by over 2 μB, so that energy may include the slab's own magnetism.", "TiBr4* had the program's warning on its electronic state: unconfirmed state.", "The top, with the layer, moves an atom of the slab by about 1.46 Å, so it doesn't simply lie on the face as that was cut.", "The top has a moment, but r²SCAN+rVV10 would make the whole slab a magnet. So that method ran without spin, and its energy includes rev-vdW-DF2's change with spin, of -0.07 eV.", "The top has a moment in RPBE that differs from rev-vdW-DF2's by over 2 μB, so that energy may include the slab's own magnetism."]}, "run_times": ["a search for a fragment's layers with the learned potential PET-MAD (182 atoms): 8,131 s on 16 vCPUs (AMD EPYC).", "anneals by molecular dynamics, and relaxations with a learned potential, and not DFT (147 atoms): 135 s on one shared H100.", "relaxations with a learned potential, and not DFT (147 atoms): 2 s on one shared H100.", "rev-vdW-DF2 relaxation of a slab in our DFT code, 5 runs (147 atoms): 289 to 333 s each on 16 vCPUs (AMD EPYC, Intel Xeon).", "rev-vdW-DF2 single point on a slab in our DFT code, with a search for lower electronic states, 4 runs (147 to 152 atoms): 71 to 575 s each on 16 vCPUs (AMD EPYC, Intel Xeon).", "a search for a fragment's poses with the learned potential PET-MAD (89 atoms): 1,091 s on 16 vCPUs (AMD EPYC).", "a search for a step's saddles with the learned potential PET-MAD, 2 runs (89 to 152 atoms): 415 to 6,002 s each on 16 vCPUs (AMD EPYC, Intel Xeon).", "a search for a fragment's poses among spectators with the learned potential PET-MAD (152 atoms): 3,336 s on 16 vCPUs (Intel Xeon).", "rev-vdW-DF2 search for a saddle and its ends in our DFT code, with the learned potential PET-MAD choosing the steps (152 atoms): 14,591 s on 16 vCPUs (Intel Xeon).", "r²SCAN+rVV10 single point on a slab in our DFT code, with a search for lower electronic states, 2 runs (147 to 152 atoms): 363 to 405 s each on 16 vCPUs (Intel Xeon).", "optB88-vdW single point on a slab in our DFT code, with a search for lower electronic states (147 atoms): 160 s on 16 vCPUs (Intel Xeon).", "RPBE single point on a slab in our DFT code, with a search for lower electronic states (147 atoms): 67 s on 16 vCPUs (Intel Xeon).", "rev-vdW-DF2 single point on a slab in our DFT code, with a search for lower electronic states (152 atoms): 338 s on 32 vCPUs (Intel Xeon).", "optB88-vdW single point on a slab in our DFT code, with a search for lower electronic states (152 atoms): 327 s on 32 vCPUs (Intel Xeon).", "RPBE single point on a slab in our DFT code, with a search for lower electronic states (152 atoms): 570 s on 32 vCPUs (Intel Xeon).", "rev-vdW-DF2 force constants of an adsorbate by finite differences in our DFT code (152 atoms): 1,387 s on 16 vCPUs (Intel Xeon)."]}